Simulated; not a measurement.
{"formula": "C12H12N6O4", "space_group": "P-1", "property": "relaxed structure and formation energy", "method": {"name": "r²SCAN+rVV10", "program": "dft", "known_error": "On molecular and organic crystals with hydrogen in our tests, none with a Hubbard U, it put 14 formation energies 0.1 eV per atom below their measured enthalpies, and made volumes 5% too small, on average. Its competing phases and elements may have used any of our builds. Put on one zero, their energies agreed within 0.13 meV per atom in nine of ten, but about one magnetic run in fifty ended in another state."}, "notes": ["The hull is built from a list of measured and predicted phases of these elements, in the same method. Most of those were relaxed by a learned potential and then loosely by DFT, which in a few left the potential's cell as it was.", "The formation energy leaves out zero-point energy, which matters with so much hydrogen.", "The cohesive energy is relative to free atoms, and not to free molecules.", "An organic compound can lie far above the hull and still keep, since its bonds change only over high barriers.", "The groups are judged by their atoms' distances, and leave out bonds to metals.", "A label such as C1 counts that element's sites, in the structure's order.", "The formation energy is relative to graphite, H₂ molecules, O₂ molecules and N₂ molecules.", "Our list of phases has no other structure of this formula, so none was compared.", "In a crystal of molecules, the gap in r²SCAN+rVV10 was typically 35 to 45% narrower than by G₀W₀ in our tests."], "caution": "Some of these results are doubtful; see the notes after them.", "values": {"formation_energy_eV_per_atom": -0.13, "energy_above_hull_meV_per_atom": 345, "cohesive_energy_eV_per_atom": 4.86, "band_gap_eV": 3.18, "gap_is_direct": false, "least_direct_gap_eV": 3.21, "density_g_per_cm3": 1.55, "volume_Å3_per_atom": 9.6, "magnetic_order": "none", "covalent_groups_of_non_metals_per_formula_unit": {"C12H12N6O4": 1}, "dimensions_of_bonding": 0, "is_polar": false, "nearest_neighbours_Å": {"C–H": 1.08, "N–N": 1.14, "C–O": 1.21, "C–C": 1.38}, "neighbours": {"C1 and C2": "1 H at 1.08 Å and 2 C at 1.38 to 1.40 Å (C–C–C 120°)", "C3": "3 C (2 at 1.40 and 1 at 1.48 Å)", "C4": "2 H at 1.09 Å (110° apart), 1 N at 1.48 Å and 1 C at 1.50 Å (N–C–C 111°)", "C5": "2 H at 1.09 Å (109° apart), 1 O at 1.44 Å and 1 C at 1.50 Å (O–C–C 108°)", "C6": "2 O at 1.21 and 1.34 Å (123° apart) and 1 C at 1.48 Å", "H1, H2, H3, H4, H5 and H6": "1 C at 1.08 to 1.09 Å", "O1": "2 C at 1.34 and 1.44 Å (114° apart)", "O2": "1 C at 1.21 Å", "N1": "1 N at 1.14 Å", "N2": "2 N at 1.14 and 1.22 Å (172° apart)", "N3": "1 N at 1.22 Å and 1 C at 1.48 Å (N–N–C 117°)"}, "lowest_mixture_of_other_formulas": [{"formula": "NH4CH2O2N", "space_group": "Ibam", "share_of_atoms": 0.647, "formation_energy_eV_per_atom": -0.731, "structure_is_from": "the Materials Project"}, {"formula": "C", "share_of_atoms": 0.294}, {"formula": "N2", "space_group": "P4_2/mnm", "share_of_atoms": 0.059, "formation_energy_eV_per_atom": -0.047, "structure_is_from": "the Materials Project"}], "energy_above_that_mixture_meV_per_atom": 345}, "measured": ["Measured at an unlisted temperature: a = 5.283 Å, b = 5.704 Å, c = 12.088 Å, α = 88.05°, β = 85.97° and γ = 81.39° (Acta Crystallographica E, 2006; COD 2208307). The relaxed volume is 9.1% smaller. In the measured cell, the relaxed fractional coordinates put every atom but H within 0.23 Å of its measured place, and every H within 0.36 Å. A measured place of H is often rough, above all where it was found with X-rays, which hardly see H and put it too near the atom that it is bonded to. One N atom's nearest N in the measured crystal lies at 1.11 Å, and in the relaxed one those two lie 1.14 Å apart. Either the calculation or the measurement may be at fault, since published coordinates are often much less sure than the cell.", "Measured: volume 10.56 Å³/atom (293 K, diffraction)."], "structure": {"cell": {"a": 4.965, "b": 5.474, "c": 12.131, "alpha": 86.59, "beta": 85.3, "gamma": 84.06}, "sites": [["C", "2i", 0.0387, 0.1645, 0.0795], ["C", "2i", 0.1577, 0.7747, 0.9948], ["C", "2i", 0.1966, 0.9382, 0.0748], ["C", "2i", 0.3301, 0.8047, 0.6383], ["C", "2i", 0.3644, 0.0303, 0.6984], ["C", "2i", 0.4054, 0.8611, 0.154], ["H", "2i", 0.0703, 0.2927, 0.1408], ["H", "2i", 0.1663, 0.8508, 0.5836], ["H", "2i", 0.1752, 0.0937, 0.7445], ["H", "2i", 0.2825, 0.6009, 0.9906], ["H", "2i", 0.2812, 0.6522, 0.6962], ["H", "2i", 0.4246, 0.1778, 0.6403], ["O", "2i", 0.428, 0.0336, 0.2259], ["O", "2i", 0.4587, 0.3366, 0.845], ["N", "2i", 0.121, 0.6083, 0.3837], ["N", "2i", 0.2749, 0.4452, 0.402], ["N", "2i", 0.4225, 0.2677, 0.4338]], "relaxed_in": "r²SCAN+rVV10", "before_relaxation": {"source": "a measured one from the Crystallography Open Database", "space_group": "P-1", "cell": {"a": 5.283, "b": 5.704, "c": 12.088, "alpha": 88.05, "beta": 85.97, "gamma": 81.39}, "sites": [["C", "2i", 0.0434, 0.1598, 0.0776], ["C", "2i", 0.1463, 0.7779, 0.9947], ["C", "2i", 0.191, 0.9366, 0.0732], ["C", "2i", 0.3573, 0.8143, 0.6423], ["C", "2i", 0.3825, 0.035, 0.7005], ["C", "2i", 0.3946, 0.8584, 0.1511], ["H", "2i", 0.0732, 0.2673, 0.1296], ["H", "2i", 0.2098, 0.8441, 0.5976], ["H", "2i", 0.221, 0.0971, 0.7395], ["H", "2i", 0.2453, 0.6288, 0.991], ["H", "2i", 0.3278, 0.691, 0.6968], ["H", "2i", 0.4304, 0.155, 0.6475], ["O", "2i", 0.4205, 0.0272, 0.222], ["O", "2i", 0.4777, 0.3345, 0.8477], ["N", "2i", 0.1169, 0.5794, 0.3717], ["N", "2i", 0.2659, 0.4298, 0.3932], ["N", "2i", 0.4133, 0.2682, 0.4291]]}}, "notes_on_the_results": {"notes": ["DFT reaches this structure both by itself and after a learned potential has taken the relaxation's first steps. No distortion of lower symmetry was looked for, except any that an order of spins or orbitals brings, so the crystal may be unstable against one.", "Its volume ends 9% smaller and its cell's a ends 6% shorter than in the measured structure from which it began. The calculation leaves out thermal and zero-point expansion.", "The strongest bonds, judged by their lengths, form separate C₁₂H₁₂O₄N₆ groups, and the shortest contact between those is H–H at 2.34 Å. Between atoms other than H it is C–N at 3.14 Å.", "No moments survive from a start with parallel spins.", "The band gap is indirect, from a point near k = (0.19, 0.43, 0.5) to the zone-boundary point k = (0.5, 0.5, 0). The least direct gap lies at the zone-boundary point k = (0.5, 0.5, 0.5). Here k is in the reciprocal axes of the conventional cell."]}, "run_times": {"relaxation_and_ground_state": ["The learned potential PET-MAD, first guess at the structure, which DFT may not use (34 atoms): 1.8 min on 4 vCPUs (AMD EPYC).", "r²SCAN+rVV10 single point, 2 runs (34 atoms, 32 k-points, spin-polarised): 10 to 11 s each on 16 vCPUs (AMD EPYC).", "r²SCAN+rVV10 relaxation, 5 runs (34 atoms): from 9 s (32 k-points, 2 steps) to 33 s (32 k-points, 16 steps) on 16 vCPUs (AMD EPYC), summing to 88 s.", "r²SCAN+rVV10 single point with band energies, 2 runs (34 atoms, 32 k-points): 9 s (bands at 46 k-points) and 16 s (bands at 136 k-points) on 16 vCPUs (AMD EPYC).", "Together these used 43 vCPU-minutes."]}}